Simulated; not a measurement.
{"material": "amorphous Hf₆₉Ta₃₁ oxide", "nominal_atomic_percent": {"Hf": 21.87, "O": 68.3, "Ta": 9.83}, "how_its_cells_were_made": "The learned potential PET-MAD-S 1.6 cooled 6 melts of about 101 atoms (starting temperature 4400 to 4500 K) at 97 to 99 K/ps, with its pressure corrected to DFT's, to 45% of their starting temperature, and then to 300 K in a few ps. VASP, in r²SCAN+rVV10 without spin, then relaxed each glass's atoms and volume at 0 K. Springs kept the hot anions from pairing. So fast a quench leaves more disorder than a real glass has, and the composition may really crystallise or unmix.", "cell": "Number 4 of 6. One cell's values scatter about the glass's.", "atoms_in_the_cell": {"Hf": 22, "O": 69, "Ta": 10}, "structure": {"method": "A learned potential's quench, last relaxed in r²SCAN+rVV10 by our DFT code.", "cubic_cell_side_angstrom": 10.709, "positions_angstrom": {"Hf": [[6.5, 1.91, 3.27], [7.56, 9.12, 4.03], [5.67, 3.44, 6.8], [8.56, 1.81, 6.3], [3.26, 2.18, 5.05], [9.01, 7.26, 1.68], [1.71, 6.99, 2.59], [7.83, 9.6, 7.26], [1.94, 0.38, 10.36], [3.26, 10.38, 2.8], [4.48, 0.35, 8.14], [2.79, 5.51, 6.12], [4.5, 5.03, 9.41], [0.95, 2.26, 7.46], [7.16, 1.81, 9.26], [0.08, 5.09, 4.63], [8.96, 4.63, 8.58], [9.54, 10.4, 9.67], [0.31, 7.7, 7.37], [4.87, 7.82, 1.68], [6.88, 9.99, 0.75], [7.22, 4.28, 1.09]], "O": [[8.96, 5.18, 5.44], [3.25, 1.55, 9.3], [0.61, 9.19, 6.06], [4.44, 1.82, 6.65], [6.45, 4.05, 3.09], [10.5, 6.47, 3.3], [10.31, 0.59, 3.21], [6.01, 5.59, 0.03], [8.43, 2.6, 2.11], [4.78, 6.05, 2.57], [4.34, 6.63, 5.26], [7.52, 3.09, 7.6], [2.07, 5.74, 4.19], [8.52, 5.39, 1.9], [5.64, 9.05, 4.79], [1.14, 9.32, 3.51], [9.32, 8.8, 3.14], [4.54, 9.32, 7.24], [7.02, 8.21, 2.11], [7.53, 9.35, 9.39], [1.55, 3.39, 8.93], [0.78, 5.91, 6.41], [1.1, 8.01, 9.15], [6.41, 0.54, 7.68], [10.66, 3.34, 3.63], [2.12, 0.91, 6.39], [4.37, 3.97, 4.94], [3.26, 7.6, 0.45], [8.1, 3.54, 10.11], [9.31, 6.49, 7.63], [3.54, 3.88, 0.13], [2.68, 7.48, 7.05], [8.31, 6.96, 10.42], [0.6, 3.04, 0.85], [4.95, 9.91, 1.78], [2.04, 1.19, 3.75], [3.16, 1.28, 1.18], [10.41, 5.18, 9.88], [2.56, 5.78, 9.4], [8.05, 10.67, 5.51], [6.96, 2.42, 5.17], [3.4, 8.24, 3.05], [6.81, 7.85, 7.48], [0.59, 0.66, 8.88], [1.9, 3.52, 5.95], [1.73, 5.51, 1.34], [6.99, 6.78, 4.33], [10.7, 0.51, 0.64], [9.05, 9.33, 0.74], [9.64, 9.14, 8.05], [4.63, 1.34, 3.65], [9.93, 3.28, 7.35], [10.45, 1.28, 5.8], [5.43, 3.09, 9.12], [8.73, 0.86, 8.14], [0.27, 7.88, 1.32], [7.23, 0.11, 2.75], [1.91, 9.86, 1.28], [5.53, 0.63, 10.07], [5.94, 2.48, 1.19], [8.1, 0.81, 10.67], [7.13, 5.57, 8.28], [3.14, 9.75, 9.37], [5.77, 8.39, 10.64], [4.15, 4.65, 7.46], [6.4, 5.1, 5.95], [4.75, 6.98, 8.87], [8.46, 8.21, 5.73], [3.05, 9.94, 4.91]], "Ta": [[10.23, 2.26, 2.21], [10.68, 9.72, 1.97], [4.07, 8.54, 5.63], [7.81, 6.43, 6.27], [0.96, 10.67, 5.02], [1.32, 4.53, 10.47], [6.82, 7.33, 9.4], [4.38, 2.19, 0.12], [2.98, 7.78, 9.29], [5.61, 5.43, 4.11]]}}, "density": {"method": "The volume that VASP's r²SCAN+rVV10 gave after the learned potential's quench.", "known_error": "It was 4% from the measured density (root mean square) in 45 oxide glasses and dense films.", "g_per_cm3": 9.25}, "thermal_conductivity": {"method": "Calculated by the harmonic theory of Allen and Feldman, in r²SCAN+rVV10 without spin, by our plane-wave PAW DFT code. That relaxed the cell's atoms again at its volume, to 0.003 eV/Å, and found its force constants by perturbation theory, at 500 eV and Γ. They were interpolated to 4×4×4 wavevectors, with the long-ranged forces of the Born charges. A mode's diffusivity sums its couplings to the others by the heat flux, and we gave that sum's delta function a Gaussian's standard deviation of 1.1 meV, which is four spacings of the lower half of the modes. The modes have Bose–Einstein statistics, and the structure is frozen at every temperature. Anharmonicity, the long free paths of sound waves, any electrons' heat and a film's interfaces are left out.", "known_error": "It usually reads low, and it failed its check on films. For about 55 bulk oxide glasses at room temperature, it gave a median 0.8 of the measured value, and 0.65 to 1.1 for eight in ten. About a quarter of those were measured as diffusivities, which we multiplied by our own heat capacities. For 19 oxide and nitride films the median was 0.8 too, but that range was 0.5 to 1.6, and it predicted the changes between one laboratory's films no better than assuming none. In–Zn and In–Ga–Zn oxides read 0.45 to 0.75, and no oxide of Hf or Zr could be checked. Other temperatures are nearly unchecked, and the cold values can be much lower still, as Si₃N₄'s was at 100 K.", "at_300_k_w_per_m_k": 0.818, "along_x_y_and_z_at_300_k_w_per_m_k": [0.822, 0.798, 0.833], "by_temperature_w_per_m_k": {"100 K": 0.395, "150 K": 0.546, "200 K": 0.664, "250 K": 0.753, "300 K": 0.818, "400 K": 0.901, "500 K": 0.948, "600 K": 0.977}}, "dielectric_response": {"method": "Perturbation theory in r²SCAN+rVV10 by our DFT code, on a shifted 2×2×2 mesh, with the ions' part from the harmonic modes at Γ. One soft mode can dominate that part in a cell.", "known_error": "These weren't themselves checked against measurements. In 356 oxide cells both constants were a median 2% above those of a method in VASP, whose static constant erred by about 25% against measured oxides. That one was 1.6 to 1.8 times too high for five of nine films with much La or Zr, and only 0.4 to 0.6 of the four highest measured constants, those of Nb₂O₅, SrTa₂O₆, LaLuO₃ and a bismuth borate.", "electronic_dielectric_constant": 4.55, "static_dielectric_constant": 21.0, "mean_born_charges_e": {"Hf": 5.11, "O": -2.51, "Ta": 6.1}}, "run_times": ["r²SCAN+rVV10 relaxation, perturbation theory with a field and Allen–Feldman sums in our DFT code (101 atoms): 817 s on 16 vCPUs (AMD EPYC)."]}